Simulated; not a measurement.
{"formula": "Rb2PaSb2S6", "space_group": "C2/m", "property": "refractive index and optical absorption", "method": {"name": "r²SCAN+rVV10 by independent particles, moved to HSE06's gap, without excitons, local fields, phonons or spin–orbit coupling", "program": "dft", "known_error": "We have no test on magnets, and in our tests on 54 other crystals with direct gaps over 1.2 eV, it missed the refractive index measured below the gap by 3% on average."}, "notes": ["Spin–orbit coupling, which is left out, splits a partly filled f shell, and may change the gap and this spectrum markedly.", "The onsets share the error of HSE06's gap. We have no test on such magnets, and in our tests on four magnetic dioxides of actinides HSE06 missed the measured gap by 0.3 eV on average.", "Coordinates of k are in the reciprocal axes of the conventional cell.", "The remaining notes are on the crystal's structure and ground state.", "Few compounds of Pa have been made, so a missing competing phase is likelier than usual.", "A partly filled 5f shell has several states in r²SCAN, and a calculation can end in one that is up to 0.1 eV per atom above the lowest, with another gap and another ranking of the magnetic orders.", "r²SCAN puts the filled 5f levels of protactinium too high and the empty ones too low, so the real gap may be much wider than r²SCAN's.", "With spin–orbit coupling a gap in r²SCAN+rVV10 is usually too narrow, so it needn't be nearer the real one than the gap without.", "r²SCAN+rVV10 can choose the wrong magnetic order, or give one to a crystal that really has none."], "caution": "Some of these results are doubtful; see the notes after them.", "values": {"refractive_index_at_long_wavelengths": 2.45, "electronic_permittivity": 6.03, "refractive_index_at_589_nm": 2.68, "refractive_index_at_589_nm_by_polarisation": {"perpendicular to the ab plane": 2.35, "along a": 2.81, "along b": 2.84}, "birefringence_at_long_wavelengths": 0.314, "birefringence_at_589_nm": 0.489, "abbe_number": null, "onset_of_direct_absorption_at_1_per_μm_eV": 2.16, "onset_above_band_gap_eV": 0.17, "onset_of_direct_absorption_at_10_per_μm_eV": 3.8, "direct_absorption_at_589_nm_per_μm": 0.12, "efficiency_of_an_ideal_solar_cell_0.5_μm_thick_by_direct_absorption_percent": 13.3}, "structure": {"cell": {"a": 6.98, "b": 12.123, "c": 8.098, "beta": 107.2}, "sites": [["Rb", "4g", 0, 0.1688, 0], ["Pa", "2c", 0, 0, 0.5], ["Sb", "4h", 0, 0.3322, 0.5], ["S", "4i", 0.2635, 0, 0.3085], ["S", "8j", 0.2297, 0.1667, 0.6906]], "relaxed_in": "r²SCAN+rVV10", "starting_structure": "a calculated one from the Alexandria database"}, "ground_state": {"method": "r²SCAN+rVV10", "program": "dft", "energy_above_hull_meV_per_atom": 84, "magnetic_order": "ferromagnetic", "kind_of_order_is_decided_in_this_method": false}, "notes_on_the_results": {"notes": ["Every transition is moved up by 1.33 eV, which makes the least direct gap 2.07 eV, as in HSE06. The band gap in HSE06 is 1.99 eV, and without a phonon or the flip of a spin nothing is absorbed between the two.", "The transition across r²SCAN+rVV10's least direct gap, at the zone-boundary point k = (0.5, 0.5, 0), is forbidden or nearly so: its Kane energy 2|p|²/m is under 0.01 eV. The first transition at that point whose mean Kane energy is 1 eV or more lies 1.86 eV higher.", "Some polarisation reaches 1 per μm at 2.15 eV, and at 2.86 eV all of them do, a spread of 0.72 eV. The first polarisation lies along b and the last at 33° from c, 90° apart. In between, the strongest absorption falls back to 0.88 per μm, at 2.59 eV.", "Up to 9 eV, the mean ε₂, smoothed by 0.1 eV, has peaks of 0.46 at 2.3 eV and 13 at 5.2 eV.", "Light of 589 nm lies above the direct gap, so the index there is the real part of a complex one, which we haven't tested and which can change fast with the wavelength. The mean index rises by 0.0604 from 656 to 486 nm, for an Abbe number of 27.8, which doesn't count, since the crystal absorbs at or near those wavelengths.", "Sunlight (AM1.5G) offers 14.8 mA/cm² above the band gap of 1.99 eV, of which a film 500 nm thick on a mirror, with no reflection at its front, absorbs 8.6 by direct transitions. With only the radiative loss of a perfect absorber with that gap, a film's efficiency would be 13.3%. That is as uncertain as the absorption near the edge.", "The shift exceeds the gap that it corrects, so the strength of the absorption near the edge is uncertain. Where that absorption is strong, the index is uncertain too, even at long wavelengths. In a magnet one shift for all transitions is crude, and those within an ion's own shell, which colour many such crystals, are missing. With Pa, spin–orbit coupling could lower the edge by anything from almost nothing to about 1.2 eV, and no value from this spectrum is corrected for that. If p, d or f levels of Pa and Sb form a band edge, spin–orbit coupling mixes them, which can brighten a weak or forbidden transition, though not one that parity forbids, and can shrink the spread between polarisations. r²SCAN+rVV10 misplaces the f levels of Pa, so the transitions from or to them are unreliable.", "The remaining notes are on the crystal's structure and ground state.", "The ground state's moments on protactinium are the spins alone, without the orbital moments that spin–orbit coupling brings. The real moments on protactinium, and their order, may be quite different, or they may vanish.", "The magnetic order is undecided, since the lowest states are too close to rank with confidence."]}, "run_times": {"this_property": ["HSE06 single point with band energies, 2 runs (11 atoms, 3×3×3 k-mesh, bands at 8 k-points, spin-polarised): 6.8 to 7.1 min each on 16 vCPUs (Intel Xeon).", "PBEsol+U single point, 2 runs (11 atoms, 12 k-points, spin-polarised): 14 to 19 s each on 4 vCPUs (Intel Xeon).", "PBEsol+U search for the lowest filling of the orbitals (11 atoms, 12 k-points, spin-polarised, light settings): 14 s on 4 vCPUs (Intel Xeon).", "r²SCAN+rVV10 single point with independent-particle optics, 2 runs (11 atoms, 160 k-points, spin-polarised): 92 s (1 k-point for the optics, 30 empty bands) and 11 min (70 empty bands, k·p interpolation between the k-points) on 16 vCPUs (Intel Xeon).", "Together these used 7.1 vCPU-hours."]}}